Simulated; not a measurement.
{"formula": "VAl3", "space_group": "I4/mmm", "property": "surface energy and work function", "of": {"face": "(0 0 1)", "terminations": ["VAl, with 2 Al at 2.06 Å beneath it as cut", "2 Al, with VAl at 2.06 Å beneath it as cut"]}, "method": {"name": "r²SCAN on a slab", "program": "dft", "known_error": "In our r²SCAN tests, work functions were 0.2 eV too low on average and up to 0.7 (37 faces of 16 crystals), and five elements' mean surface energies within 21% of measurement; compounds' are untested."}, "notes": ["The surface stress is rough: in our test on one face of a metal, it went from 0.8 to 1.9 N/m with the mesh and the thickness.", "The cut breaks 28.5 Al–Al (2.78 Å) and 28.5 V–Al (2.78 Å) bonds per nm², for the two new faces together.", "The slab's two sides differ, so its energy and stress are their means, and any pair of numbers is in the order of the terminations.", "The slab is bare and stoichiometric. A learned potential (PET-OMat) chose its cut and starting positions, from which r²SCAN relaxed it, with its middle held. A reconstruction may have been missed, and no other thickness was tried."], "caution": "The crystal's structure or ground state is in some doubt; see the notes after the results.", "structure": {"cell": {"a": 3.744, "c": 8.24}, "sites": [["V", "2a", 0, 0, 0], ["Al", "2b", 0, 0, 0.5], ["Al", "4d", 0, 0.5, 0.25]], "relaxed_in": "r²SCAN", "starting_structure": "a calculated one from the Materials Project", "slab": {"atoms": 16, "thickness_A": 16.5, "surface_cell": {"a": 3.74, "b": 3.74, "gamma": 90.0}}}, "values": {"mean_surface_energy_J_per_m2": 2.23, "work_function_eV": [4.52, 4.21], "mean_tensile_surface_stress_averaged_over_directions_N_per_m": 1.5, "outer_atoms_move_out_from_slab_middle_A": [{"V": -0.08, "Al": 0.21}, {"Al": -0.02}]}, "ground_state": {"method": "r²SCAN", "program": "dft", "energy_above_hull_meV_per_atom": 0, "magnetic_order": "none"}, "notes_on_the_results": {"notes": ["The remaining notes are on the crystal's structure and ground state.", "The ground state's bands, in r²SCAN, touch or overlap only slightly, and that functional can close a real gap."]}, "run_times": {"this_property": ["The learned potential PET-OMat, first guess at the structure, which DFT may not use (4 atoms): 11 s on 4 vCPUs (AMD EPYC).", "The learned potential PET-OMat, screening and relaxations of candidate slabs, 3 runs (at most 112 atoms): from 24 s (1 face) to 94 s (13 faces) on 16 vCPUs, summing to 2.5 min.", "r²SCAN relaxation in a fixed cell, 4 runs (cell with vacuum): from 30 s (16 atoms, 100 k-points, 4 steps) to 1.7 min (40 atoms, 40 k-points, 3 steps) on 16 vCPUs (AMD EPYC), summing to 5.0 min.", "r²SCAN single point, 4 runs: from 17 s (28 atoms, 132 k-points, cell with vacuum) to 76 s (40 atoms, 96 k-points, cell with vacuum) on 16 vCPUs, summing to 2.4 min.", "r²SCAN single point, 4 runs: from 16 s (4 atoms, 3,600 k-points) to 42 s (4 atoms, 3,960 k-points) on 4 vCPUs, summing to 2.0 min.", "Together these used 2.8 vCPU-hours.", "These runs were for 4 cuts of its faces together."]}}